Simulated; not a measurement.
{"formula": "ThRu2SiC", "space_group": "Cmcm", "property": "band gap", "method": {"name": "HSE06, without phonons or spin–orbit coupling", "program": "dft", "known_error": "In our tests HSE06 closed several narrow gaps, of up to 0.3 eV, and an optical one of 0.75 eV. A zero can also be false where the real crystal has a lower symmetry."}, "values": {"band_gap_eV": 0.0, "band_gap_with_spin_orbit_eV": null}, "structure": {"cell": {"a": 3.948, "b": 11.183, "c": 7.159}, "sites": [["Th", "4c", 0, 0.4445, 0.25], ["Ru", "8f", 0, 0.1641, 0.056], ["Si", "4c", 0, 0.7258, 0.25], ["C", "4a", 0, 0, 0]], "relaxed_in": "r²SCAN", "starting_structure": "a calculated one from the Alexandria database"}, "ground_state": {"method": "r²SCAN", "program": "dft", "energy_above_hull_meV_per_atom": 0, "band_gap_eV": 0.0, "band_gap_with_spin_orbit_eV": 0.0, "magnetic_order": "none"}, "notes_on_the_results": {"notes": ["HSE06 with spin–orbit coupling wasn't run, since so plain a metal would have no gap with it either."]}, "run_times": {"this_property": ["HSE06 single point with band energies (10 atoms, 96 k-points, bands at 10 k-points): 29 s on 16 vCPUs (Intel Xeon)."]}}